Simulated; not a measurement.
{"formula": "Ba3Si2P4", "space_group": "C2/c", "property": "effective masses", "method": {"name": "r²SCAN+rVV10 without spin–orbit coupling or phonons, as the bare bands' conductivity masses, averaged over each edge's carriers at 300 K", "program": "The DFT code and BoltzTraP2 26.3.1", "known_error": "In our tests against HSE06 with spin–orbit coupling, r²SCAN's mean masses were 8% off for the electrons of 12 semiconductors and 13% off for the holes of nine, which were mostly too light."}, "notes": ["A carrier's mass is the harmonic mean over directions.", "The distance to the next band is the least at one k-point, among the states within 0.1 eV of the edge.", "Coordinates of k are in the reciprocal axes of the conventional cell."], "caution": "The crystal's structure or ground state is in some doubt; see the notes after the results.", "values": {"electron_mass_mₑ": 0.39, "electron_masses_by_direction_mₑ": {"at 31° from [10−1]": 0.27, "along b": 0.42, "at 12° from [101]": 0.63}, "electron_density_of_states_mass_mₑ": 0.38, "effective_density_of_conduction_states_at_300_K_per_cm3": 5.9e+18, "conduction_bottom_at": "Γ", "distance_to_the_next_conduction_band_eV": 0.69, "hole_mass_mₑ": 0.98, "hole_masses_by_direction_mₑ": {"along b": 0.5, "at 17° from c": 1.4, "at 17° from the normal to the bc plane": 3.0}, "hole_density_of_states_mass_mₑ": 2.0, "effective_density_of_valence_states_at_300_K_per_cm3": 7.2e+19, "valence_top_at": "near k = (0.21, 0, 0.12)", "distance_to_the_next_valence_band_eV": 0.08}, "structure": {"cell": {"a": 15.71, "b": 8.92, "c": 6.864, "beta": 95.62}, "sites": [["Ba", "4e", 0, 0.005, 0.25], ["Ba", "8f", 0.1254, 0.3718, 0.5376], ["Si", "8f", 0.1919, 0.1556, 0.9991], ["P", "8f", 0.0716, 0.2787, 0.0153], ["P", "8f", 0.2094, 0.0589, 0.6872]], "relaxed_in": "r²SCAN+rVV10", "starting_structure": "a calculated one from the Alexandria database"}, "ground_state": {"method": "r²SCAN+rVV10", "program": "dft", "energy_above_hull_meV_per_atom": 99, "magnetic_order": "none"}, "notes_on_the_results": {"notes": ["The valence band comes within 0.02 eV of its top at Γ too.", "The remaining notes are on the crystal's structure and ground state.", "Another structure of this formula, one built by analogy with a form of Ba₃Si₂As₄, in space group C2/c too but with its atoms arranged differently, lies 94 meV per atom below the crystal.", "At its size, the gap in r²SCAN+rVV10 is typically 20 to 40% too narrow, by our tests, and can be under half the real one."]}, "run_times": {"this_property": ["r²SCAN+rVV10 single point with band energies, 7 runs (18 atoms, 48 k-points): from 6 s (bands at 1 k-point) to 34 s (bands at 320 k-points) on 16 vCPUs (AMD EPYC), summing to 2.4 min.", "BoltzTraP2, band interpolation and Boltzmann transport (18 atoms, 5 bands, 786 irreducible k-points): 27 s on 4 vCPUs (AMD EPYC).", "Together these used 40 vCPU-minutes."]}}